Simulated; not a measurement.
{"formula": "C14H14AgN5O3", "space_group": "P2/c", "property": "effective masses", "method": {"name": "r²SCAN+rVV10 without spin–orbit coupling or phonons, as the bare bands' conductivity masses, averaged over each edge's carriers at 300 K", "program": "The DFT code and BoltzTraP2 26.3.1"}, "notes": ["A carrier's mass is the harmonic mean over directions.", "The distance to the next band is the least at one k-point, among the states within 0.1 eV of the edge.", "Values are capped at 50 mₑ. A heavier mass is only rough, and the interpolation's noise can make it far too light.", "Coordinates of k are in the reciprocal axes of the conventional cell.", "The remaining notes are on the crystal's structure and ground state.", "r²SCAN+rVV10 puts Cu's and Ag's filled d levels too high, so such a compound's gap is typically 0.6 to 1.1 eV too narrow, and can close."], "caution": "Some of these results are doubtful; see the notes after them.", "values": {"electron_mass_mₑ": 5.2, "electron_masses_by_direction_mₑ": {"at 5° from the normal to the bc plane": 2.0, "at 5° from c": 16, "along b": "over 50"}, "electron_mass_within_layers_mₑ": 3.6, "electron_density_of_states_mass_mₑ": 6.6, "effective_density_of_conduction_states_at_300_K_per_cm3": 4.2e+20, "conduction_bottom_at": "zone-boundary point k = (0, 0.5, 0)", "distance_to_the_next_conduction_band_eV": 0.0, "hole_mass_mₑ": 7.7, "hole_masses_by_direction_mₑ": {"at 3° from a": 2.8, "along b": "over 50", "at 3° from the normal to the ab plane": "over 50"}, "hole_mass_within_layers_mₑ": 5.4, "hole_density_of_states_mass_mₑ": 8.6, "effective_density_of_valence_states_at_300_K_per_cm3": 6.3e+20, "valence_top_at": "zone-boundary point k = (0.5, 0.5, 0)", "distance_to_the_next_valence_band_eV": 0.0}, "structure": {"cell": {"a": 6.353, "b": 7.897, "c": 14.896, "beta": 103.48}, "sites": [["Ag", "2e", 0, 0.1823, 0.25], ["C", "4g", 0.078, 0.2303, 0.5859], ["C", "4g", 0.0982, 0.3022, 0.9762], ["C", "4g", 0.1041, 0.2878, 0.0703], ["C", "4g", 0.2207, 0.1444, 0.458], ["C", "4g", 0.2394, 0.1516, 0.5523], ["C", "4g", 0.2692, 0.4055, 0.8466], ["C", "4g", 0.2732, 0.393, 0.9469], ["O", "2f", 0.5, 0.231, 0.25], ["O", "4g", 0.3482, 0.008, 0.7716], ["N", "2f", 0.5, 0.0734, 0.25], ["N", "4g", 0.05, 0.2108, 0.3975], ["N", "4g", 0.4194, 0.4574, 0.0137], ["H", "4g", 0.0918, 0.2351, 0.6597], ["H", "4g", 0.1157, 0.4612, 0.8098], ["H", "4g", 0.2395, 0.3393, 0.1209], ["H", "4g", 0.2814, 0.2794, 0.8177], ["H", "4g", 0.3422, 0.0856, 0.4279], ["H", "4g", 0.3799, 0.0989, 0.5996], ["H", "4g", 0.4006, 0.4847, 0.8356]], "relaxed_in": "r²SCAN+rVV10", "starting_structure": "a measured one from the Crystallography Open Database"}, "ground_state": {"method": "r²SCAN+rVV10", "program": "dft", "energy_above_hull_meV_per_atom": 362, "magnetic_order": "none"}, "notes_on_the_results": {"notes": ["Electrons, whose edge lies at the zone-boundary point k = (0, 0.5, 0): 2.03 mₑ at 5° from the normal to the bc plane, 15.9 at 5° from c and 56 along b, with a harmonic mean of 5.24. Within the layers the mass runs from 2.03 mₑ at 5° from the normal to the bc plane to 15.9 at 5° from c, with a harmonic mean of 3.61. Their density-of-states mass, with all bands and valleys, is 6.58 mₑ. At the edge's own wavevector, the next band lies 0.06 eV higher. Among the states within 0.1 eV of the edge, that vertical distance falls to zero.", "Holes, whose edge lies at the zone-boundary point k = (0.5, 0.5, 0): 2.84 mₑ at 3° from a, 52 along b and 56 at 3° from the normal to the ab plane, with a harmonic mean of 7.70. Within the layers the mass runs from 2.84 mₑ at 3° from a to 56 at 3° from the normal to the ab plane, with a harmonic mean of 5.40, or 5.37 with the heavier counted as 50. Their density-of-states mass, with all bands and valleys, is 8.57 mₑ. At the edge's own wavevector, the next band lies 0.02 eV lower. Among the states within 0.1 eV of the edge, that vertical distance falls to zero.", "The remaining notes are on the crystal's structure and ground state.", "Its volume ends 6% smaller and its cell's b ends 6% shorter than in the measured structure from which it began. The calculation leaves out thermal and zero-point expansion."], "on_the_method": {"known_error": "We have no test on bands as narrow as its electrons' and holes', whose masses depend strongly on the functional, and whose real carriers often hop as small polarons."}}, "run_times": {"this_property": ["r²SCAN+rVV10 single point with band energies, 5 runs (74 atoms, 16 k-points): from 17 s (bands at 26 k-points) to 94 s (bands at 320 k-points) on 16 vCPUs (AMD EPYC), summing to 5.0 min.", "BoltzTraP2, band interpolation and Boltzmann transport (74 atoms, 6 bands, 433 irreducible k-points): 3 s on 4 vCPUs (AMD EPYC).", "Together these used 81 vCPU-minutes."]}}